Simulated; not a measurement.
{"formula": "Ti8GeSi7", "space_group": "P-1", "property": "surface energy and work function", "of": {"face": "(0 1 -1)", "terminations": ["Ti, with Si at 0.11 Å beneath it as cut", "TiSi, with TiGe at 0.53 Å beneath it as cut"]}, "method": {"name": "r²SCAN on a slab", "program": "dft", "known_error": "In our r²SCAN tests, work functions were 0.2 eV too low on average and up to 0.7 (37 faces of 16 crystals), and five elements' mean surface energies within 21% of measurement; compounds' are untested."}, "notes": ["The surface stress is rough: in our test on one face of a metal, it went from 0.8 to 1.9 N/m with the mesh and the thickness.", "The cut breaks 23.4 Ti–Si (2.56 to 2.80 Å), 22.0 Ti–Ti (3.16 to 3.47 Å), 5.9 Ti–Ge (2.57 to 2.82 Å), 1.5 Ge–Si (2.46 Å) and 1.5 Si–Si (2.39 Å) bonds per nm², for the two new faces together.", "The slab's two sides differ, so its energy and stress are their means, and any pair of numbers is in the order of the terminations.", "The slab is bare and stoichiometric. A learned potential (PET-OMat) chose its cut and starting positions, from which r²SCAN relaxed it, with its middle held. A reconstruction may have been missed, and no other thickness was tried."], "structure": {"cell": {"a": 8.227, "b": 8.233, "c": 8.837, "alpha": 110.16, "beta": 110.12, "gamma": 105.11}, "sites": [["Ti", "2i", 0.0361, 0.2114, 0.3754], ["Ti", "2i", 0.0871, 0.405, 0.1279], ["Ti", "2i", 0.1625, 0.8411, 0.3771], ["Ti", "2i", 0.2143, 0.0393, 0.1246], ["Ti", "2i", 0.2862, 0.4585, 0.872], ["Ti", "2i", 0.3359, 0.6592, 0.6243], ["Ti", "2i", 0.4129, 0.0894, 0.8751], ["Ti", "2i", 0.4608, 0.2888, 0.6227], ["Ge", "2i", 0.2594, 0.7118, 0.1248], ["Si", "2i", 0.0121, 0.4679, 0.625], ["Si", "2i", 0.0934, 0.1368, 0.8748], ["Si", "2i", 0.1565, 0.112, 0.625], ["Si", "2i", 0.2382, 0.7831, 0.8725], ["Si", "2i", 0.344, 0.3869, 0.3751], ["Si", "2i", 0.4068, 0.3622, 0.1249], ["Si", "2i", 0.49, 0.0353, 0.3773]], "relaxed_in": "r²SCAN", "starting_structure": "an ordered model of a disordered alloy, made by putting other elements into a structure from the Materials Project or the Crystallography Open Database and relaxing it with the learned potential PET-OMat", "slab": {"atoms": 64, "thickness_A": 14.0, "surface_cell": {"a": 8.23, "b": 8.84, "gamma": 110.1}}}, "values": {"mean_surface_energy_J_per_m2": 2.09, "work_function_eV": [3.88, 3.88], "mean_tensile_surface_stress_averaged_over_directions_N_per_m": 1.2, "outer_atoms_move_out_from_slab_middle_A": [{"Ti": -0.19}, {"Si": -0.01, "Ti": -0.23}]}, "ground_state": {"method": "r²SCAN", "program": "dft", "energy_above_hull_meV_per_atom": 8, "magnetic_order": "none"}, "notes_on_the_results": {"notes": ["Another cut of this face gives 2.09 J/m², as the mean of its two sides."]}, "run_times": {"this_property": ["The learned potential PET-OMat, first guess at the structure, which DFT may not use (32 atoms): 14 s on 4 vCPUs (AMD EPYC).", "The learned potential PET-OMat, screening and relaxations of candidate slabs, 4 runs: from 36 s (at most 112 atoms, 1 face) to 3.9 min (at most 112 atoms, 12 faces) on 16 vCPUs (AMD EPYC), summing to 8.8 min.", "r²SCAN relaxation in a fixed cell, 5 runs (cell with vacuum): from 68 s (64 atoms, 25 k-points, 5 steps) to 2.9 min (64 atoms, 25 k-points, 6 steps) on 16 vCPUs, summing to 9.8 min.", "r²SCAN single point, 8 runs: from 80 s (64 atoms, 49 k-points, cell with vacuum) to 2.8 min (96 atoms, 36 k-points, cell with vacuum) on 16 vCPUs (AMD EPYC), summing to 16 min.", "Together these used 9.3 vCPU-hours.", "These runs were for 5 cuts of its faces together."]}}